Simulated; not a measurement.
{"formula": "SrScCu10", "space_group": "Pmmm", "property": "optical response and colour of a metal", "method": {"name": "r²SCAN", "program": "dft", "known_error": "In our tests on 21 metals, its reflectance near 633 nm missed the measured one by 4 percentage points in the median, but by 19 to 28 in copper, TiN and AuAl₂, and in an earlier test by 38 in VN."}, "notes": ["The spectrum is that of independent particles, without local fields or spin–orbit coupling. The free electrons' damping isn't calculated, but taken as 0.1 eV. The transitions between bands are smeared by 0.1 eV, and their lifetimes, which would smooth peaks and dips, are left out.", "A reflectance is a flat surface's at normal incidence, and the colour is that of its mirror reflection in daylight. They and ε are means over polarisations. The film is free-standing and has that mean ε, and the sunlight is AM1.5G. The sphere is far smaller than the wavelength, and a value for a range is a mean over photon energy.", "r²SCAN puts the filled d bands of Cu too high, so any transitions from them begin too low, in a true metal by some tenths of an eV.", "The lowest plasmon is taken as the first energy at which ε₁ rises through zero with an ε₂ under 2, or under 5 if that zero is sharp. The strongest peak of energy loss can lie far higher."], "structure": {"cell": {"a": 4.021, "b": 5.011, "c": 8.723}, "sites": [["Sr", "1a", 0, 0, 0], ["Sc", "1g", 0, 0.5, 0.5], ["Cu", "1d", 0.5, 0, 0.5], ["Cu", "1f", 0.5, 0.5, 0], ["Cu", "2q", 0, 0, 0.3449], ["Cu", "2r", 0, 0.5, 0.1843], ["Cu", "4v", 0.5, 0.2574, 0.2633]], "relaxed_in": "r²SCAN", "starting_structure": "a calculated one from the Alexandria database"}, "values": {"unscreened_plasma_energy_of_free_electrons_eV": 5.21, "least_unscreened_plasma_energy_over_polarisations_eV": 3.83, "polarisation_of_plasmon_and_onset": "along a", "lowest_plasmon_eV": 7.82, "interband_onset_eV": null, "reflectance_percent": {"450 nm": 52, "550 nm": 56, "633 nm": 62, "650 nm": 64}, "permittivity_at_633_nm": {"ε1": -7.6, "ε2": 11}, "interband_ε2": {"0.5 eV": 80, "0.75 eV": 49, "1 eV": 27, "1.25 eV": 17, "1.5 eV": 11, "2 eV": 10, "3 eV": 9.3, "5 eV": 5.6}, "plasmonic_quality_−ε1/ε2_at_633_nm": 0.72, "colour_CIELAB": {"L*": 80, "a*": 3, "b*": 5, "C*": 6}, "sunlight_absorbed_by_an_opaque_piece_percent": 30, "daylight_through_a_10_nm_film_percent": 38, "width_of_hyperbolic_range_eV": 0.0, "absorption_of_a_small_sphere_in_water_um2_per_um3": {"400 to 700 nm": 25, "700 to 1350 nm": 3.9}, "mean_interband_ε2_from_800_to_2500_nm": 33}, "ground_state": {"method": "r²SCAN", "program": "dft", "energy_above_hull_meV_per_atom": 24, "magnetic_order": "none"}, "notes_on_the_results": {"notes": ["The free electrons' plasma energy is 5.21 eV (6.9 along a, 3.8 along b and 4.3 along c). The plasmon is given for light polarised along a, where the crystal conducts best. With the transitions between bands, the lowest plasmon lies at 7.82 eV, where that polarisation's ε₁ rises through zero and ε₂, with the free electrons' part, is 1.8. By axis, the lowest plasmons are: 7.82 eV along a, none under 8 eV (a zero at 4.67 eV is too damped) along b and none under 8 eV along c.", "For light polarised along a, the ε₂ of the transitions between bands is already over 1 at 0.3 eV, the lowest energy that is looked at, so no onset is given. A clear window, in which it stays under 1 just above the plasmon, is looked for only where the plasmon lies under 5 eV.", "At 633 nm, by axis, ε is −10 + 9.1i along a, −5.6 + 11i along b and −6.8 + 12i along c. Depending on the polarisation, it reflects 70% along a, 57% along b and 60% along c, a contrast of 13 points.", "The absorption of a small sphere of it in water has no strong, clear peak between 0.5 and 5 eV, but rises to 86 μm² per μm³ by 5 eV. The sphere's plasmon needs ε₁ near −3.5 and a small ε₂.", "From 4.67 eV to 5.00 eV, ε₁ is negative for one polarisation and positive for another, and that is the widest of several such stretches. But to count as hyperbolic it has to be larger in size than ε₂ in both, and no such range is 0.05 eV wide. Within that stretch it comes nearest at 4.80 eV, where ε is −2.3 + 5.1i along a, 0.25 + 5.4i along b and −0.91 + 5.6i along c."]}, "run_times": {"this_property": ["r²SCAN single point with independent-particle optics (12 atoms, 336 k-points, 168-point k-mesh for the optics, 172 bands, k·p interpolation between the k-points): 2.5 min on 4 vCPUs (AMD EPYC)."]}}